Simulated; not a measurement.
{"formula": "Ta11O2", "space_group": "P1", "property": "relaxed structure and formation energy", "method": {"name": "r²SCAN", "program": "dft", "known_error": "On alloys and other crystals with few anions or none in our tests, it missed measured formation enthalpies by 0.05 eV per atom and volumes by 1.5% on average. Its competing phases and elements may have used any of our builds. Put on one zero, their energies agreed within 0.13 meV per atom in nine of ten, but about one magnetic run in fifty ended in another state."}, "notes": ["A learned potential took the relaxation's first steps, and DFT finished it. No distortion of lower symmetry was looked for, except any that an order of spins or orbitals brings, so the crystal may be unstable against one.", "The values with spin–orbit coupling rest on a further run, with no atom moved. All the others leave it out.", "The hull is built from a list of measured and predicted phases of these elements, in the same method. Most of those were relaxed by a learned potential and then loosely by DFT, which in a few left the potential's cell as it was.", "In our tests the cohesive energies of 22 transition metals missed by 0.4 eV per atom on average, and a compound carries its elements' errors in proportion.", "The states at the Fermi level are averaged over about 0.1 eV.", "A label such as Ta1 counts that element's sites, in the structure's order.", "The formation energy is relative to bcc Ta and O₂ molecules."], "values": {"formation_energy_eV_per_atom": -0.612, "energy_above_hull_meV_per_atom": 67, "cohesive_energy_eV_per_atom": 7.78, "band_gap_eV": 0.0, "states_at_fermi_level_per_eV_per_atom": 0.6, "unenhanced_sommerfeld_coefficient_mJ_per_K2_per_mol_of_atoms": 1.42, "density_g_per_cm3": 16.05, "volume_Å3_per_atom": 16.1, "magnetic_order": "none", "formation_energy_with_spin_orbit_eV_per_atom": -0.614, "band_gap_with_spin_orbit_eV": 0.0, "states_at_fermi_level_with_spin_orbit_per_eV_per_atom": 0.61, "dimensions_of_bonding": 3, "is_polar": true, "nearest_neighbours_Å": {"Ta–O": 2.04, "Ta–Ta": 2.69}, "neighbours": {"Ta1, Ta5, Ta7, Ta12, Ta16, Ta17 and Ta19": "1 O at 2.25 to 2.34 Å and 14 Ta at 2.77 to 3.65 Å", "Ta2 and Ta13": "2 O at 2.05 to 2.27 Å (81 to 83° apart) and 13 Ta at 2.70 to 3.35 Å", "Ta3, Ta9, Ta10, Ta15 and Ta20": "1 O at 2.04 to 2.14 Å and 13 Ta at 2.69 to 3.39 Å", "Ta4, Ta8 and Ta14": "14 Ta at 2.76 to 3.65 Å", "Ta6 and Ta11": "2 O at 2.26 to 2.33 Å (178 to 179° apart) and 13 Ta at 2.76 to 3.56 Å", "Ta18": "1 O at 2.31 Å and 13 Ta at 2.78 to 3.35 Å", "Ta21": "13 Ta at 2.78 to 3.46 Å", "Ta22": "3 O (1 at 2.09 and 2 at 2.27 Å) and 13 Ta at 2.69 to 3.32 Å", "O1, O2, O3 and O4": "6 Ta at 2.04 to 2.34 Å [OTa₆ octahedron, uneven bonds, angles 82 to 99°]"}, "lowest_mixture_of_other_formulas": [{"formula": "Ta", "space_group": "P-42_1m", "share_of_atoms": 0.723, "formation_energy_eV_per_atom": -0.01, "lies_below_the_elements_reference": true, "structure_is_from": "the Materials Project"}, {"formula": "Ta4O5", "space_group": "P4_2/nmc", "share_of_atoms": 0.277, "formation_energy_eV_per_atom": -2.428, "structure_is_by_analogy": true}], "energy_above_that_mixture_meV_per_atom": 67}, "structure": {"cell": {"a": 7.454, "b": 7.456, "c": 8.122, "alpha": 103.32, "beta": 96.37, "gamma": 104.42}, "sites": [["Ta", "1a", 0, 0, 0], ["Ta", "1a", 0.0102, 0.6906, 0.4306], ["Ta", "1a", 0.0634, 0.3783, 0.9027], ["Ta", "1a", 0.1325, 0.0422, 0.3565], ["Ta", "1a", 0.1794, 0.7255, 0.8094], ["Ta", "1a", 0.2206, 0.4056, 0.2717], ["Ta", "1a", 0.2714, 0.0871, 0.7253], ["Ta", "1a", 0.3056, 0.7669, 0.1774], ["Ta", "1a", 0.382, 0.4449, 0.6489], ["Ta", "1a", 0.4277, 0.1137, 0.0898], ["Ta", "1a", 0.4437, 0.8193, 0.5393], ["Ta", "1a", 0.4899, 0.4946, 0.9978], ["Ta", "1a", 0.5231, 0.2009, 0.4351], ["Ta", "1a", 0.5913, 0.855, 0.9011], ["Ta", "1a", 0.6058, 0.5629, 0.3479], ["Ta", "1a", 0.6734, 0.2181, 0.8084], ["Ta", "1a", 0.7222, 0.9117, 0.2676], ["Ta", "1a", 0.772, 0.5832, 0.7219], ["Ta", "1a", 0.8136, 0.2788, 0.1783], ["Ta", "1a", 0.8761, 0.9366, 0.6488], ["Ta", "1a", 0.8936, 0.6396, 0.0814], ["Ta", "1a", 0.9781, 0.2948, 0.5575], ["O", "1a", 0.191, 0.5616, 0.537], ["O", "1a", 0.2452, 0.248, 0.0006], ["O", "1a", 0.7016, 0.0712, 0.5404], ["O", "1a", 0.7966, 0.4261, 0.4479]], "relaxed_in": "r²SCAN", "before_relaxation": {"source": "a calculated one from the Alexandria database", "space_group": "P1", "cell": {"a": 7.493, "b": 7.499, "c": 8.179, "alpha": 103.35, "beta": 96.44, "gamma": 104.42}, "sites": [["Ta", "1a", 0, 0, 0], ["Ta", "1a", 0.0117, 0.692, 0.4304], ["Ta", "1a", 0.0635, 0.3796, 0.9026], ["Ta", "1a", 0.1334, 0.0428, 0.3563], ["Ta", "1a", 0.1809, 0.7274, 0.8109], ["Ta", "1a", 0.2216, 0.406, 0.2717], ["Ta", "1a", 0.2721, 0.0877, 0.7243], ["Ta", "1a", 0.3062, 0.768, 0.1775], ["Ta", "1a", 0.3834, 0.4453, 0.6492], ["Ta", "1a", 0.4285, 0.1138, 0.0891], ["Ta", "1a", 0.4441, 0.8201, 0.5391], ["Ta", "1a", 0.4914, 0.4965, 0.998], ["Ta", "1a", 0.524, 0.2013, 0.4348], ["Ta", "1a", 0.593, 0.8558, 0.9013], ["Ta", "1a", 0.6065, 0.5641, 0.3479], ["Ta", "1a", 0.6735, 0.2192, 0.8091], ["Ta", "1a", 0.723, 0.912, 0.2656], ["Ta", "1a", 0.773, 0.5844, 0.7234], ["Ta", "1a", 0.8142, 0.2799, 0.177], ["Ta", "1a", 0.8774, 0.937, 0.6489], ["Ta", "1a", 0.8943, 0.6412, 0.0812], ["Ta", "1a", 0.9788, 0.2955, 0.5569], ["O", "1a", 0.1935, 0.5633, 0.5367], ["O", "1a", 0.2456, 0.2499, 0.0018], ["O", "1a", 0.7013, 0.0703, 0.541], ["O", "1a", 0.7973, 0.4272, 0.4469]]}}, "notes_on_the_results": {"notes": ["Through their 1 to 3 O, Ta1 to Ta3, Ta5 to Ta7, Ta9 to Ta13, Ta15 to Ta20 and Ta22 each share edges with 0 to 2 Ta, and corners with 5 to 11 Ta (Ta–O–Ta 82 to 180°).", "Another structure of this formula, one from the Materials Project in space group P1 too but with its atoms arranged differently, lies 155 meV per atom above the crystal.", "No lower state came from starting with parallel or opposed spins."]}, "run_times": {"relaxation_and_ground_state": ["The learned potential PET-MAD, first guess at the structure, which DFT may not use (26 atoms): 14 s on 4 vCPUs (Intel Xeon).", "r²SCAN single point, 4 runs (26 atoms): from 3 s (96 k-points, light settings) to 5 s (240 k-points) on one H100 GPU, summing to 16 s.", "r²SCAN single point, 4 runs (spin-polarised, light settings): from 43 s (26 atoms, 96 k-points) to 88 s (52 atoms, 48 k-points) on 16 vCPUs (AMD EPYC), summing to 4.0 min.", "r²SCAN single point, 6 runs (26 atoms, 96 k-points, spin-polarised, light settings): 2.0 to 5.0 min each on 4 vCPUs, summing to 20 min.", "r²SCAN relaxation (26 atoms, 96 k-points, 5 steps): 71 s on 16 vCPUs (Intel Xeon).", "r²SCAN single point with band energies (26 atoms, 120 k-points, bands at 340 k-points): 8 s on one H100 GPU.", "r²SCAN single point with density of states (26 atoms, 48 k-points, 384-point k-mesh for the density of states): 5 s on one H100 GPU.", "r²SCAN+SOC single point with density of states (26 atoms, 48 k-points, 384-point k-mesh for the density of states): 2.7 min on 16 vCPUs (AMD EPYC).", "Together these used 3.4 vCPU-hours and 30 s of an H100."]}}